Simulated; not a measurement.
{"material": "amorphous SiO₂/largely crystalline HfO₂ with an oxide layer of 75% B and 25% Pm", "family": "dipole layers between amorphous silica and largely crystalline hafnia", "design": {"dopant": "B", "codopant": "Pm", "share": 25}, "added_cations_1e14_per_cm2": {"B": 5.44, "Pm": 1.81}, "method": "Learned potentials made this structure. NEP89 quenched the two films, and PET-MAD relaxed them, and then, with every mass set to 25 u, melted the middle of the stack at 5000 K, held it at 3200 K for 4.5 ps, cooled it to 1400 K in 9 ps and then to 100 K, and relaxed it. r²SCAN in our DFT code at 500 eV (PAW, Γ point, dipole correction) then relaxed it for up to 12 steps, towards 0.12 eV/Å. Atoms tagged 0 stayed where the potentials put them, and those tagged 2 moved as one body. The undoped stacks' and crystalline oxides' values were calculated beforehand in our DFT code, with the same PAW files. A threshold shift is the vacuum step of a blank, which is the same stack with a layer of HfO₂, less this stack's. The learned potential is poor for open 4f shells, so it melted La in place of Pm, and only the DFT relaxation tells the two apart. There Pm is trivalent, with its 4f electrons held in the core, so their levels are left out of the gap.", "check_against_measurements": "This method missed its check: for six elements, differences between mean shifts were 0.32 V off, where 0.25 was allowed and predicting no change gives 0.44. That supports a large change's direction, and not its size. The other quantities are unchecked. No measured shift was compared for B. No measured shift was compared for Pm.", "limits": "There is no silicon channel, gate metal or fixed charge, and the layer was put at the interface by hand. The potentials have no explicit long-range electrostatics. PET-MAD's energies favour large dipoles more than r²SCAN's do, so it probably exaggerates differences between layers. The slab's free faces can set its gap. The melt's height is fixed by an assumed volume for each oxide, which the added thickness mostly repeats.", "note": "This is one small glass. Its step scatters from glass to glass by 0.6 to 1.2 V, depending on the layer, so only the mean of many is a prediction. A state's shares are as our DFT code divides it among the atoms, and another division would give other shares.", "caution": "Some of these results are doubtful; see the notes after them.", "zero_of_the_shifts": "The blank only adds HfO₂ to HfO₂, which should shift nothing, yet its vacuum step lies 0.26 ± 0.05 V from that of the stack with no layer, for an unknown cause. So the zero of these shifts is unsure by about that much, and those from the blank were mostly more negative than the measured ones.", "threshold_shift_of_all_cells_V": {"mean": -0.311, "standard_error": 0.077, "cells": 128, "mean_from_the_stack_with_no_layer": -0.047}, "r2SCAN": {"vacuum_step_hafnia_less_silica_eV": -1.071, "slab_gap_eV": 4.288, "highest_filled_state_shares": {"O": 0.96, "Si": 0.0, "Hf": 0.04, "B": 0.0, "Pm": 0.0}, "lowest_empty_state_shares": {"O": 0.39, "Si": 0.0, "Hf": 0.61, "B": 0.0, "Pm": 0.0}, "threshold_shift_V": -0.268, "largest_force_left_eV_per_angstrom": 1.006, "dopants": {"B": {"effective_coordination_number": 2.96, "oxygen_bond_angstrom": 1.371, "share_of_its_oxygens_on_Si": 0.24, "share_of_its_oxygens_on_Hf": 0.76}, "Pm": {"effective_coordination_number": 4.76, "oxygen_bond_angstrom": 2.379, "share_of_its_oxygens_on_Si": 0.64, "share_of_its_oxygens_on_Hf": 0.45}}, "Si_O_Si_bridges": 41, "oxygens_on_one_Si": 14, "O_O_bonds": 0}, "structure_from_the_learned_potentials": {"cell_angstrom": [10.5, 10.5, 29.0], "elements": "O Si O O O O Si O O O Si O O O Si O O Si O Si O Si O O O Si O Si Si O Si Si O O O O Si O O O O O Si O O O O O Si Si Si Si O O O O O O O O Si O O Si Si Si O O Si O Si O Hf O O O Hf Hf Hf O O O Hf Hf O O O Hf Hf O O Hf O O O O Hf O O Hf Hf Hf O O O O O O Hf O Hf O O O O O Hf O Hf Hf O Hf O Hf O O O O O O Hf O Hf O O O O O Hf Hf O O O O B Pm B B B Pm O O O B O O O O O O O B O O", "tags": "10101111011001011011101010001011110111000010000100101010010000010110110022222221112212211212111112211222112221112121212121212121221122121211121111111111111111111111", "positions_angstrom": [[9.867, 5.054, 15.713], [9.276, 6.598, 8.843], [1.068, 10.131, 9.698], [2.996, 5.014, 5.126], [6.99, 1.218, 11.501], [8.716, 6.283, 10.315], [1.624, 0.298, 15.274], [5.15, 1.705, 13.345], [1.563, 6.036, 6.857], [7.065, 4.821, 11.762], [0.094, 0.362, 10.77], [9.256, 2.443, 7.411], [2.486, 1.594, 8.85], [5.75, 9.647, 12.544], [8.118, 1.306, 7.3], [9.092, 0.198, 10.325], [1.134, 6.482, 13.079], [5.619, 5.34, 8.397], [2.936, 0.517, 11.286], [2.582, 0.248, 9.728], [10.451, 0.553, 18.032], [3.418, 9.474, 7.38], [2.314, 0.784, 13.876], [8.483, 7.932, 8.325], [2.736, 8.852, 12.777], [4.455, 5.193, 5.829], [5.246, 6.572, 5.467], [1.819, 4.564, 6.194], [4.646, 7.764, 16.419], [4.248, 5.209, 7.487], [2.196, 10.316, 12.561], [0.279, 3.411, 10.281], [7.578, 5.684, 15.647], [9.175, 3.71, 10.502], [0.328, 7.123, 8.79], [5.863, 7.248, 11.558], [6.716, 8.644, 11.663], [1.053, 4.509, 11.198], [0.644, 3.569, 8.698], [4.739, 2.2, 7.543], [10.146, 8.079, 6.415], [4.772, 8.794, 6.804], [8.578, 4.994, 11.292], [6.522, 4.073, 7.878], [7.016, 1.912, 6.266], [3.622, 9.763, 8.983], [6.17, 6.789, 7.925], [6.847, 9.454, 10.222], [5.922, 2.996, 6.787], [5.887, 7.631, 6.552], [7.501, 0.452, 10.144], [8.675, 8.676, 6.899], [0.53, 10.205, 12.218], [8.685, 10.321, 6.948], [0.506, 1.928, 10.847], [0.257, 4.085, 6.09], [2.465, 3.141, 6.715], [9.45, 5.259, 12.634], [2.119, 8.528, 7.233], [7.323, 1.287, 8.714], [10.026, 3.853, 7.544], [3.101, 0.407, 6.647], [5.366, 3.873, 5.527], [5.68, 5.613, 11.472], [0.922, 7.451, 7.296], [6.293, 0.654, 12.894], [4.583, 5.192, 12.54], [9.201, 5.213, 7.944], [0.58, 5.02, 12.689], [5.27, 5.274, 9.944], [3.167, 1.871, 7.395], [7.318, 8.254, 6.061], [9.741, 2.431, 22.344], [8.386, 9.435, 23.805], [3.135, 5.931, 23.815], [8.385, 5.93, 23.806], [9.754, 5.93, 22.338], [7.084, 4.178, 23.444], [9.753, 9.432, 22.336], [7.102, 9.929, 19.857], [5.362, 6.536, 15.574], [4.419, 7.463, 17.966], [1.839, 7.68, 23.445], [7.09, 7.681, 23.436], [1.917, 4.26, 19.056], [8.327, 0.695, 21.854], [5.936, 2.433, 23.873], [6.964, 2.857, 17.376], [7.906, 8.077, 19.662], [3.077, 4.173, 21.864], [0.63, 1.508, 15.852], [1.831, 0.683, 23.452], [8.131, 8.418, 12.398], [7.011, 2.063, 19.575], [4.486, 9.406, 20.296], [7.27, 0.396, 14.195], [5.424, 0.655, 19.781], [0.683, 2.431, 23.874], [5.606, 4.178, 22.06], [4.653, 2.668, 14.992], [1.107, 3.902, 15.689], [4.501, 5.931, 22.342], [0.358, 4.178, 22.061], [5.946, 5.936, 23.864], [2.93, 3.044, 15.726], [9.79, 2.404, 20.195], [3.09, 7.683, 21.86], [5.605, 0.685, 22.06], [4.489, 2.432, 22.351], [0.739, 9.508, 15.046], [0.583, 8.784, 18.376], [9.522, 5.614, 20.19], [5.947, 9.43, 23.866], [4.364, 2.355, 20.281], [5.616, 7.683, 22.048], [9.213, 7.815, 17.997], [7.084, 0.684, 23.443], [2.521, 9.547, 18.356], [4.501, 9.433, 22.344], [7.319, 4.556, 19.963], [3.127, 2.434, 23.833], [3.404, 7.841, 19.659], [8.328, 4.172, 21.856], [10.43, 4.071, 19.298], [0.694, 5.934, 23.868], [1.044, 7.496, 16.922], [3.135, 9.434, 23.816], [2.851, 0.275, 16.352], [0.357, 0.685, 22.061], [3.076, 0.695, 21.865], [6.89, 10.27, 16.029], [5.665, 4.076, 18.649], [1.832, 4.178, 23.451], [8.378, 2.433, 23.824], [6.888, 6.412, 19.823], [0.368, 7.682, 22.051], [4.409, 0.469, 18.121], [8.341, 7.683, 21.851], [8.694, 0.781, 19.456], [3.769, 4.156, 19.637], [2.103, 5.656, 15.812], [0.693, 9.428, 23.867], [7.856, 0.923, 17.513], [4.156, 5.982, 20.248], [2.037, 6.946, 16.232], [9.858, 8.177, 13.82], [6.231, 5.468, 15.664], [8.28, 8.296, 17.085], [3.264, 10.435, 17.608], [3.41, 6.9, 13.478], [5.761, 1.604, 16.213], [0.195, 2.946, 17.512], [8.47, 8.806, 15.838], [0.219, 1.608, 17.188], [5.714, 4.199, 15.766], [7.088, 8.546, 17.693], [8.188, 3.376, 15.915], [5.284, 9.132, 15.864], [3.114, 7.762, 15.774], [1.458, 7.614, 19.602], [8.423, 4.041, 18.439], [8.585, 4.671, 15.749], [0.982, 3.874, 13.737], [9.63, 9.422, 20.016]]}, "structure_after_r2SCAN": {"cell_angstrom": [10.5, 10.5, 29.0], "elements": "O Si O O O O Si O O O Si O O O Si O O Si O Si O Si O O O Si O Si Si O Si Si O O O O Si O O O O O Si O O O O O Si Si Si Si O O O O O O O O Si O O Si Si Si O O Si O Si O Hf O O O Hf Hf Hf O O O Hf Hf O O O Hf Hf O O Hf O O O O Hf O O Hf Hf Hf O O O O O O Hf O Hf O O O O O Hf O Hf Hf O Hf O Hf O O O O O O Hf O Hf O O O O O Hf Hf O O O O B Pm B B B Pm O O O B O O O O O O O B O O", "tags": "10101111011001011011101010001011110111000010000100101010010000010110110022222221112212211212111112211222112221112121212121212121221122121211121111111111111111111111", "positions_angstrom": [[10.436, 6.106, 15.282], [9.276, 6.598, 8.843], [1.062, 10.161, 9.743], [2.996, 5.014, 5.126], [6.932, 1.383, 11.322], [8.673, 6.326, 10.295], [1.876, 0.956, 15.222], [5.233, 2.062, 13.176], [1.563, 6.036, 6.857], [7.195, 4.918, 11.89], [0.098, 0.438, 10.801], [9.256, 2.443, 7.411], [2.486, 1.594, 8.85], [5.89, 9.856, 12.628], [8.118, 1.306, 7.3], [9.109, 0.277, 10.331], [1.396, 6.789, 12.748], [5.619, 5.34, 8.397], [2.982, 0.556, 11.244], [2.582, 0.253, 9.72], [10.858, 1.456, 17.81], [3.418, 9.474, 7.38], [2.26, 1.163, 13.673], [8.483, 7.932, 8.325], [2.74, 9.105, 12.975], [4.455, 5.193, 5.829], [5.246, 6.572, 5.467], [1.819, 4.564, 6.194], [5.065, 8.596, 16.109], [4.248, 5.209, 7.487], [2.207, 10.514, 12.558], [0.328, 3.468, 10.287], [8.143, 6.67, 15.235], [9.237, 3.772, 10.573], [0.328, 7.123, 8.79], [5.928, 7.352, 11.742], [6.849, 8.771, 11.836], [1.144, 4.644, 11.04], [0.644, 3.569, 8.698], [4.739, 2.2, 7.543], [10.146, 8.079, 6.415], [4.772, 8.794, 6.804], [8.69, 5.088, 11.337], [6.522, 4.073, 7.878], [7.016, 1.912, 6.266], [3.622, 9.763, 8.983], [6.17, 6.789, 7.925], [6.94, 9.466, 10.331], [5.922, 2.996, 6.787], [5.887, 7.631, 6.552], [7.517, 0.485, 10.135], [8.675, 8.676, 6.899], [0.53, 10.288, 12.263], [8.685, 10.321, 6.948], [0.557, 1.991, 10.878], [0.257, 4.085, 6.09], [2.465, 3.141, 6.715], [9.65, 5.494, 12.564], [2.119, 8.528, 7.233], [7.323, 1.287, 8.714], [10.026, 3.853, 7.544], [3.101, 0.407, 6.647], [5.366, 3.873, 5.527], [5.824, 5.707, 11.555], [0.922, 7.451, 7.296], [6.34, 0.95, 12.783], [4.831, 5.227, 12.76], [9.201, 5.213, 7.944], [0.785, 5.329, 12.492], [5.392, 5.368, 10.011], [3.167, 1.871, 7.395], [7.318, 8.254, 6.061], [10.194, 3.39, 21.984], [8.839, 10.394, 23.445], [3.588, 6.89, 23.454], [8.838, 6.89, 23.446], [10.206, 6.889, 21.977], [7.537, 5.137, 23.084], [10.206, 10.391, 21.976], [7.537, 10.867, 19.553], [5.891, 7.477, 15.203], [4.866, 8.231, 17.645], [2.292, 8.64, 23.084], [7.544, 8.64, 23.076], [2.371, 5.215, 18.63], [8.78, 1.654, 21.494], [6.389, 3.392, 23.512], [7.43, 3.84, 16.932], [8.374, 9.007, 19.346], [3.53, 5.132, 21.503], [0.983, 2.31, 15.621], [2.284, 1.642, 23.092], [8.267, 8.507, 12.56], [7.455, 3.031, 19.279], [4.915, 10.366, 19.931], [7.485, 0.95, 13.914], [5.875, 1.606, 19.425], [1.136, 3.39, 23.514], [6.059, 5.138, 21.7], [5.132, 3.649, 14.361], [1.542, 4.576, 15.452], [4.954, 6.89, 21.982], [0.81, 5.138, 21.701], [6.398, 6.895, 23.504], [3.448, 3.919, 15.161], [10.23, 3.376, 19.857], [3.543, 8.642, 21.5], [6.058, 1.644, 21.7], [4.942, 3.392, 21.991], [1.024, 10.118, 15.574], [1.039, 9.654, 17.881], [10.046, 6.627, 19.852], [6.4, 10.389, 23.506], [4.804, 3.307, 19.911], [6.069, 8.642, 21.688], [9.643, 8.728, 17.596], [7.537, 1.643, 23.083], [3.055, 10.394, 17.941], [4.954, 10.392, 21.984], [7.713, 5.438, 19.606], [3.58, 3.393, 23.472], [3.819, 8.796, 19.306], [8.781, 5.131, 21.495], [10.869, 5.057, 18.985], [1.147, 6.894, 23.508], [1.666, 7.939, 16.915], [3.588, 10.393, 23.456], [3.256, 1.231, 16.04], [0.81, 1.644, 21.701], [3.529, 1.654, 21.505], [7.154, 11.185, 15.838], [6.111, 5.016, 18.27], [2.286, 5.137, 23.09], [8.831, 3.392, 23.463], [7.373, 7.319, 19.526], [0.821, 8.641, 21.691], [4.956, 1.351, 17.7], [8.794, 8.642, 21.49], [9.122, 1.715, 19.168], [4.209, 5.109, 19.255], [2.61, 6.361, 15.372], [1.146, 10.388, 23.507], [8.262, 1.891, 17.201], [4.583, 6.916, 19.905], [2.552, 7.582, 16.023], [10.026, 8.481, 13.942], [6.776, 6.417, 15.275], [8.648, 9.221, 16.767], [3.779, 11.32, 17.228], [3.565, 7.199, 13.431], [6.285, 2.63, 15.723], [0.627, 3.827, 17.233], [8.756, 9.661, 15.491], [0.604, 2.48, 16.952], [6.288, 5.145, 15.387], [7.489, 9.496, 17.419], [8.8, 4.367, 15.578], [5.555, 10.054, 15.67], [3.54, 8.441, 15.483], [1.872, 8.699, 19.312], [8.888, 5.013, 18.107], [9.156, 5.657, 15.36], [1.241, 4.247, 13.574], [10.046, 10.333, 19.676]]}, "notes_on_the_results": {"known_limit": "Where our DFT code holds a lanthanide's 4f shell in the core, it uses pslibrary's PAW files with an added f projector. That projector was set by agreement with VASP, so a repeat in VASP isn't wholly independent. "}, "run_times": ["melt and quench of 2 cells with the learned potential PET-MAD, 64 runs (164 atoms): 3,337 to 7,454 s each on 4 vCPUs (AMD EPYC).", "r²SCAN relaxation in our DFT code, 128 runs (164 atoms): 127 to 736 s each on 16 vCPUs (AMD EPYC, Intel Xeon).", "HSE06 single point in our DFT code, 4 runs (164 atoms): 388 to 731 s each on 16 vCPUs (AMD EPYC, Intel Xeon)."]}